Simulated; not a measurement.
{"formula": "Ti2VZn", "space_group": "P4/mmm", "property": "relaxed structure and formation energy", "method": {"name": "r²SCAN", "program": "dft", "known_error": "On magnetic metals in our tests, it missed measured formation enthalpies by 0.08 eV per atom and volumes by 2% on average. Its competing phases and elements may have used any of our builds. Put on one zero, their energies agreed within 0.13 meV per atom in nine of ten, but about one magnetic run in fifty ended in another state."}, "notes": ["A learned potential took the relaxation's first steps, and DFT finished it. No distortion of lower symmetry was looked for, except any that an order of spins or orbitals brings, so the crystal may be unstable against one.", "The hull is built from a list of measured and predicted phases of these elements, in the same method. Most of those were relaxed by a learned potential and then loosely by DFT, which in a few left the potential's cell as it was.", "In our tests the cohesive energies of 22 transition metals missed by 0.4 eV per atom on average, and a compound carries its elements' errors in proportion.", "The states at the Fermi level are averaged over about 0.1 eV.", "The formation energy is relative to ω-Ti (lower in r²SCAN than its usual form), bcc V and hcp Zn.", "Our list of phases has no other structure of this formula, so none was compared.", "r²SCAN can give a metal moments that are too large, or that the real one lacks, and can choose the wrong order."], "caution": "Some of these results are doubtful; see the notes after them.", "structure": {"cell": {"a": 3.159, "c": 6.291}, "sites": [["Ti", "2g", 0, 0, 0.2505], ["V", "1c", 0.5, 0.5, 0], ["Zn", "1d", 0.5, 0.5, 0.5]], "relaxed_in": "r²SCAN", "before_relaxation": {"source": "a calculated one from the Alexandria database", "space_group": "P4/mmm", "cell": {"a": 3.164, "c": 6.182}, "sites": [["Ti", "2g", 0, 0, 0.235], ["V", "1c", 0.5, 0.5, 0], ["Zn", "1d", 0.5, 0.5, 0.5]]}}, "values": {"formation_energy_eV_per_atom": -0.145, "energy_above_hull_meV_per_atom": 0, "cohesive_energy_eV_per_atom": 4.02, "band_gap_eV": 0.0, "states_at_fermi_level_per_eV_per_atom": 0.58, "unenhanced_sommerfeld_coefficient_mJ_per_K2_per_mol_of_atoms": 1.36, "density_g_per_cm3": 5.61, "volume_Å3_per_atom": 15.69, "magnetic_order": "antiferromagnetic", "kind_of_order_is_decided_in_this_method": true, "net_moment_μB_per_formula_unit": 0.0, "dimensions_of_bonding": 3, "is_polar": false, "nearest_neighbours_Å": {"Ti–V": 2.73, "Ti–Zn": 2.73}, "neighbours": {"Ti": "4 Zn at 2.73 Å, 4 V at 2.73 Å and 6 Ti (1 at 3.14, 1 at 3.15 and 4 at 3.16 Å)", "V": "8 Ti at 2.73 Å, 2 Zn at 3.15 Å and 4 V at 3.16 Å", "Zn": "8 Ti at 2.73 Å, 2 V at 3.15 Å and 4 Zn at 3.16 Å"}, "lowest_mixture_of_other_formulas": [{"formula": "TiV2", "space_group": "I4/mmm", "share_of_atoms": 0.375, "formation_energy_eV_per_atom": -0.016, "structure_is_from": "Alexandria"}, {"formula": "Ti2Zn", "space_group": "I4/mmm", "share_of_atoms": 0.375, "formation_energy_eV_per_atom": -0.18, "structure_is_from": "the Materials Project"}, {"formula": "TiZn", "space_group": "P4/mmm", "share_of_atoms": 0.25, "formation_energy_eV_per_atom": -0.263, "structure_is_by_analogy": true}], "energy_above_that_mixture_meV_per_atom": -6}, "notes_on_the_results": {"notes": ["Against the structure on which the magnetic orders were first compared, the lowest one's relaxation strains the crystal by up to 1.7% and shifts atoms by up to 0.05 Å."]}, "run_times": {"relaxation_and_ground_state": ["The learned potential PET-OMat, first guess at the structure, which DFT may not use (4 atoms): 8 s on 4 vCPUs (AMD EPYC).", "r²SCAN single point, 12 runs: from 5 s (4 atoms, 720 k-points, light settings) to 21 s (8 atoms, 360 k-points, spin-polarised, light settings) on 4 vCPUs (AMD EPYC), summing to 2.2 min.", "r²SCAN single point, 5 runs (spin-polarised): from 12 s (16 atoms, 200 k-points, light settings) to 20 s (8 atoms, 1,728 k-points) on 16 vCPUs (AMD EPYC), summing to 83 s.", "r²SCAN relaxation (4 atoms, 576 k-points, spin-polarised, 6 steps): 17 s on 4 vCPUs (AMD EPYC).", "r²SCAN relaxation, 4 runs (spin-polarised): from 12 s (8 atoms, 294 k-points, 5 steps) to 21 s (4 atoms, 3,388 k-points, 4 steps) on 16 vCPUs (AMD EPYC), summing to 67 s.", "r²SCAN single point with band energies (8 atoms, 1,728 k-points, bands at 186 k-points, spin-polarised): 20 s on 16 vCPUs (AMD EPYC).", "Together these used 56 vCPU-minutes."]}}